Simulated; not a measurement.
{"formula": "Am2(CN2)Cl2", "space_group": "C2/m", "property": "relaxed structure and formation energy", "method": {"name": "r²SCAN", "program": "dft", "known_error": "On compounds of Pa to Cm in our tests, with or without rVV10, it missed over 50 measured formation enthalpies by 0.07 to 0.08 eV per atom and 147 volumes by 2.2% on average."}, "notes": ["DFT took every step of the relaxation. No distortion of lower symmetry was looked for, except any that an order of spins or orbitals brings, so the crystal may be unstable against one.", "The values with spin–orbit coupling rest on a further run, with no atom moved and the spins started along c. All the others leave it out. With Pa to Cm we haven't tested the coupling's effect on the formation energy against measurement, and it can differ much between functionals and between programs.", "The hull is built from a list of measured and predicted phases of these elements, in the same method. Most of those were relaxed by a learned potential and then loosely by DFT, which in a few left the potential's cell as it was.", "In our tests the cohesive energies of Th to Cm missed by up to 1 eV per atom.", "The density takes Am's mass number as 243.", "Our list of phases has no other structure of this formula, so none was compared.", "Nearly all the compounds of Am from which the hull is built are copies of like elements' compounds, so a missing competing phase is likelier than usual.", "A partly filled 5f shell has several states in r²SCAN, and a calculation can end in one that is up to 0.1 eV per atom above the lowest, with another gap and another ranking of the magnetic orders. In our tests against measurement, r²SCAN bound trivalent americium too weakly, by about 0.8 eV for each Am atom, and tetravalent by 0.4. So it can make americium divalent where it really isn't.", "The moments on americium are the spins alone, without the orbital moment. In trivalent americium, the usual kind, the orbital moment cancels the spin, so americium may really have no moment.", "Americium has no stable isotope, so this crystal is radioactive.", "Its two gaps alone don't show whether spin–orbit coupling has inverted the bands.", "With spin–orbit coupling a gap in r²SCAN is usually too narrow, unless the bands are inverted, so it needn't be nearer the real one than the gap without.", "r²SCAN can choose the wrong magnetic order, or give one to a crystal that really has none."], "caution": "Some of these results are doubtful; see the notes after them.", "structure": {"cell": {"a": 9.704, "b": 4.153, "c": 7.167, "beta": 98.71}, "sites": [["Am", "4i", 0.3203, 0, 0.2312], ["C", "2a", 0, 0, 0], ["N", "4i", 0.1153, 0, 0.9479], ["Cl", "4i", 0.3725, 0, 0.6512]], "relaxed_in": "r²SCAN", "before_relaxation": {"source": "a guess, made by putting other elements into another crystal's structure, with its cell estimated from like compounds, by learned potentials and a fit to DFT's volumes", "space_group": "C2/m", "cell": {"a": 9.753, "b": 4.258, "c": 7.31, "beta": 98.17}, "sites": [["Am", "4i", 0.3199, 0, 0.2297], ["C", "2a", 0, 0, 0], ["N", "4i", 0.117, 0, 0.9488], ["Cl", "4i", 0.3693, 0, 0.6502]]}}, "values": {"formation_energy_eV_per_atom": -1.562, "energy_above_hull_meV_per_atom": 0, "cohesive_energy_eV_per_atom": 5.04, "band_gap_eV": 0.82, "gap_is_direct": false, "least_direct_gap_eV": 0.85, "density_g_per_cm3": 6.95, "volume_Å3_per_atom": 20.39, "magnetic_order": "ferromagnetic", "kind_of_order_is_decided_in_this_method": false, "net_moment_μB_per_formula_unit": 14.0, "formation_energy_with_spin_orbit_eV_per_atom": -1.507, "band_gap_with_spin_orbit_eV": 0.4, "dimensions_of_bonding": 3, "is_polar": false, "nearest_neighbours_Å": {"C–N": 1.23, "Am–N": 2.57, "Am–Cl": 2.97}, "neighbours": {"Am": "3 N (2 at 2.57 and 1 at 2.62 Å) and 4 Cl (1 at 2.97, 1 at 2.98 and 2 at 3.00 Å)", "C": "2 N at 1.23 Å (180° apart)", "N": "1 C at 1.23 Å and 3 Am (2 at 2.57 and 1 at 2.62 Å)", "Cl": "4 Am (1 at 2.97, 1 at 2.98 and 2 at 3.00 Å)"}, "shortest_distances_of_other_pairs_Å": {"Am–C": 3.29, "Am–Am": 3.97}, "lowest_mixture_of_other_formulas": [{"formula": "Am2(CN2)NCl", "space_group": "Cmmm", "share_of_atoms": 0.632, "formation_energy_eV_per_atom": -1.262, "structure_is_by_analogy": true}, {"formula": "Am6Cl13", "space_group": "C2/c", "share_of_atoms": 0.286, "formation_energy_eV_per_atom": -2.534, "structure_is_by_analogy": true}, {"formula": "C", "share_of_atoms": 0.053}, {"formula": "AmN", "space_group": "Fm-3m", "share_of_atoms": 0.03, "formation_energy_eV_per_atom": -1.298, "structure_is_by_analogy": true}], "energy_above_that_mixture_meV_per_atom": -2}, "notes_on_the_results": {"notes": ["Through its 3 N and 4 Cl, Am shares edges with 7 Am, and corners with 4 Am. That count leaves out C.", "The formation energy is relative to distorted double hcp Am (antiferromagnetic in r²SCAN, unlike the real metal), graphite, N₂ molecules and Cl₂ molecules.", "The relaxed crystal is itself among the listed phases, one built by analogy with a form of Eu₂CN₂Cl₂.", "The magnetic order is undecided, since the lowest states are too close to rank with confidence.", "The gap depends on the order: in r²SCAN and on the same k-points, another state, with opposed spins and no net moment, has a gap that is 0.16 eV wider.", "The band gap is indirect, from the zone-boundary point k = (1, 0, 0) to the zone-boundary point k = (0, 0, 0.5). Both edges of the gap belong to the majority spin. The least direct gap within one spin lies at the zone-boundary point k = (1, 0, 0). r²SCAN puts the filled 5f levels of americium too high and the empty ones too low, so the real gap may be much wider than r²SCAN's, as it was by 1.5 to 2 eV in our tests of three dioxides. Here k is in the reciprocal axes of the conventional cell."]}, "run_times": {"relaxation_and_ground_state": ["r²SCAN single point, 8 runs (7 atoms, spin-polarised): from 26 s (72 k-points) to 81 s (288 k-points) on 4 vCPUs (Intel Xeon), summing to 6.1 min.", "r²SCAN single point, 14 runs (spin-polarised): from 11 s (14 atoms, 72 k-points, light settings) to 40 s (28 atoms, 36 k-points, light settings) on 16 vCPUs, summing to 4.8 min.", "r²SCAN relaxation (7 atoms, 120 k-points, spin-polarised, 8 steps): 45 s on 16 vCPUs (Intel Xeon).", "r²SCAN single point with band energies, 2 runs (7 atoms, 320 k-points, spin-polarised): 28 s (bands at 21 k-points) and 43 s (bands at 235 k-points) on 16 vCPUs (Intel Xeon).", "r²SCAN single point with band energies (7 atoms, 100 k-points, bands at 12 k-points, spin-polarised): 37 s on 4 vCPUs (Intel Xeon).", "r²SCAN+SOC single point with band energies, 2 runs (7 atoms, 100 k-points): 62 s (bands at 12 k-points) and 2.8 min (with a search for the band edges over many further k-points) on 16 vCPUs (Intel Xeon).", "Together these used 3.2 vCPU-hours."]}}